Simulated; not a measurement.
{"formula": "Ba3HoRu2O9", "space_group": "P6_3/mmc", "property": "Bader charges", "method": {"name": "r²SCAN, with Bader's analysis of the density", "program": "our DFT code", "known_error": "In our tests on ten compounds of lanthanides with 4f in the core, our DFT code's charge on the lanthanide was 0.03 to 0.08 e higher than VASP's, and no other element's differed by more."}, "notes": ["Sites are numbered by element in the order of the structure's list, and are given only where an element's atoms differ by 0.05 e or more.", "A Bader charge is not an oxidation state: in a salt it's usually smaller, and in an alloy it also counts how the atoms share the space.", "Our own script averages the atoms' charges, and gives any maximum of the density on a bond between two like atoms of a non-metal or metalloid to those atoms.", "The remaining notes are on the crystal's structure and ground state.", "Ho is calculated as trivalent, with its 4f electrons held in the core, so their moment and levels are left out. Its PAW file is pslibrary's, regenerated with an added f projector that was set by agreement with VASP.", "r²SCAN can choose the wrong magnetic order, or give one to a crystal that really has none."], "caution": "The crystal's structure or ground state is in some doubt; see the notes after the results.", "values": {"mean_charges_e": {"Ba": 1.61, "Ho": 2.15, "Ru": 1.94, "O": -1.21}, "charges_of_unlike_sites_e": {"O1": -1.16, "O2": -1.23}, "mean_basin_volumes_Å3": {"Ba": 22.7, "Ho": 12.3, "Ru": 9.9, "O": 13.1}}, "structure": {"cell": {"a": 5.903, "c": 14.422}, "sites": [["Ba", "2b", 0, 0, 0.25], ["Ba", "4f", "1/3", "2/3", 0.0974], ["Ho", "2a", 0, 0, 0], ["Ru", "4f", "1/3", "2/3", 0.6615], ["O", "6h", 0.5111, 0.0222, 0.25], ["O", "12k", 0.1754, 0.3508, 0.5881]], "relaxed_in": "r²SCAN", "starting_structure": "a measured one from the Crystallography Open Database"}, "ground_state": {"method": "r²SCAN", "program": "our DFT code", "energy_above_hull_meV_per_atom": 0, "magnetic_order_without_4f_moments": "antiferromagnetic"}, "notes_on_the_results": {"notes": ["The remaining notes are on the crystal's structure and ground state.", "Without a U, the gap in r²SCAN of a compound with moments on an open d shell can be several times too narrow.", "The ground state leaves out spin–orbit coupling, which is strong on Ru, and can change or remove the moments, and with them the order and any gap."]}, "run_times": {"this_property": ["Our DFT code, r²SCAN single point with Bader charges (30 atoms, 147 k-points, spin-polarised): 56 s on 16 vCPUs (AMD EPYC)."]}}